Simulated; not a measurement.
{"formula": "Ca3Bi2O7", "space_group": "Cmc2_1", "property": "band gap", "method": {"name": "HSE06, without phonons or spin–orbit coupling, but for the values that name the coupling", "program": "dft", "known_error": "In our tests HSE06 closed several narrow gaps, of up to 0.3 eV, and an optical one of 0.75 eV. A zero can also be false where the real crystal has a lower symmetry."}, "notes": ["The calculation keeps the crystal's symmetry, so it could miss a gap that needs orbitals or charges to order, or atoms to pair."], "caution": "The crystal's structure or ground state is in some doubt; see the notes after the results.", "structure": {"cell": {"a": 20.144, "b": 5.811, "c": 6.051}, "sites": [["Ca", "4a", 0, 0.2299, 0], ["Ca", "8b", 0.1958, 0.2394, 0.1231], ["Bi", "8b", 0.1039, 0.2548, 0.5566], ["O", "4a", 0, 0.3892, 0.6286], ["O", "8b", 0.0772, 0.0591, 0.2464], ["O", "8b", 0.135, 0.444, 0.8538], ["O", "8b", 0.2047, 0.1306, 0.4993]], "relaxed_in": "r²SCAN", "starting_structure": "a calculated one from the Materials Project"}, "values": {"band_gap_eV": 0.0, "band_gap_with_spin_orbit_eV": 0.0}, "ground_state": {"method": "r²SCAN", "program": "dft", "energy_above_hull_meV_per_atom": 64, "band_gap_eV": 0.0, "band_gap_with_spin_orbit_eV": 0.0, "magnetic_order": "none"}, "notes_on_the_results": {"notes": ["When HSE06 is made self-consistent with spin–orbit coupling, there is still no gap.", "The remaining notes are on the crystal's structure and ground state.", "By the formula's charges, its Bi has a partly filled s shell, so in the real crystal those ions may split into two valences and open a gap. In our tests BaBiO₃, SrBiO₃ and BiO₂ were metals with one Bi site, but had gaps in lower forms with two."]}, "run_times": {"this_property": ["HSE06 single point with band energies (24 atoms, 60 k-points, bands at 5 k-points): 6.6 min on 16 vCPUs (AMD EPYC).", "r²SCAN+SOC single point with band energies (24 atoms, 72 k-points, with a search for the band edges over many further k-points): 3.4 min on 16 vCPUs (AMD EPYC).", "HSE06+SOC single point with band energies (24 atoms, 60 k-points, bands at 5 k-points): 3.9 h on 16 vCPUs (AMD EPYC).", "Together these used 65 vCPU-hours."]}}